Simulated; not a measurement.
{"formula": "C10H11NOS", "space_group": "P-1", "property": "relaxed structure and formation energy", "method": {"name": "r²SCAN+rVV10", "program": "dft", "known_error": "On molecular and organic crystals with hydrogen in our tests, none with a Hubbard U, it put 14 formation energies 0.1 eV per atom below their measured enthalpies, and made volumes 5% too small, on average. Its competing phases and elements may have used any of our builds. Put on one zero, their energies agreed within 0.13 meV per atom in nine of ten, but about one magnetic run in fifty ended in another state."}, "notes": ["The hull is built from a list of measured and predicted phases of these elements, in the same method. Most of those were relaxed by a learned potential and then loosely by DFT, which in a few left the potential's cell as it was.", "The formation energy leaves out zero-point energy, which matters with so much hydrogen.", "The cohesive energy is relative to free atoms, and not to free molecules.", "An organic compound can lie far above the hull and still keep, since its bonds change only over high barriers.", "The groups are judged by their atoms' distances, and leave out bonds to metals.", "A label such as C1 counts that element's sites, in the structure's order.", "The formation energy is relative to graphite, H₂ molecules, O₂ molecules, N₂ molecules and orthorhombic S₈.", "Our list of phases has no other structure of this formula, so none was compared.", "In a crystal of molecules, the gap in r²SCAN+rVV10 was typically 35 to 45% narrower than by G₀W₀ in our tests."], "values": {"formation_energy_eV_per_atom": -0.137, "energy_above_hull_meV_per_atom": 152, "cohesive_energy_eV_per_atom": 4.87, "band_gap_eV": 3.99, "gap_is_direct": false, "least_direct_gap_eV": 4.01, "density_g_per_cm3": 1.52, "volume_Å3_per_atom": 8.81, "magnetic_order": "none", "covalent_groups_of_non_metals_per_formula_unit": {"C10H11NOS": 1}, "dimensions_of_bonding": 0, "is_polar": false, "nearest_neighbours_Å": {"C–H": 1.08, "C–O": 1.23, "C–N": 1.35, "C–C": 1.37, "C–S": 1.72}, "neighbours": {"C1, C7 and C9": "2 H at 1.09 to 1.10 Å (108 to 109° apart) and 2 C at 1.49 to 1.53 Å (C–C–C 104 to 109°)", "C2": "1 H at 1.08 Å and 2 C at 1.37 and 1.42 Å (C–C–C 113°)", "C3": "3 C (1 at 1.37, 1 at 1.42 and 1 at 1.50 Å)", "C4": "1 H at 1.09 Å, 1 N at 1.47 Å and 2 C at 1.52 and 1.53 Å", "C5": "2 C at 1.37 and 1.49 Å (125° apart) and 1 S at 1.72 Å", "C6": "1 H at 1.08 Å, 1 C at 1.37 Å and 1 S at 1.72 Å (C–C–S 111°)", "C8": "2 H at 1.10 Å (106° apart), 1 N at 1.45 Å and 1 C at 1.50 Å (N–C–C 111°)", "C10": "1 O at 1.23 Å, 1 N at 1.35 Å and 1 C at 1.51 Å", "H1, H2, H3, H4, H5, H6, H7, H8, H9, H10 and H11": "1 C at 1.08 to 1.10 Å", "O": "1 C at 1.23 Å", "N": "3 C (1 at 1.35, 1 at 1.45 and 1 at 1.47 Å)", "S": "2 C at 1.72 Å (93° apart)"}, "lowest_mixture_of_other_formulas": [{"formula": "C", "share_of_atoms": 0.365}, {"formula": "CH4", "space_group": "I-43m", "share_of_atoms": 0.26, "formation_energy_eV_per_atom": -0.258, "structure_is_from": "the Materials Project"}, {"formula": "(NH4)2S", "space_group": "Fm-3m", "share_of_atoms": 0.172, "formation_energy_eV_per_atom": -0.377, "structure_is_from": "OQMD"}, {"formula": "H2O", "space_group": "R-3", "share_of_atoms": 0.125, "formation_energy_eV_per_atom": -1.067, "structure_is_from": "the Materials Project"}, {"formula": "(NH4)2S5", "space_group": "P2_1/c", "share_of_atoms": 0.078, "formation_energy_eV_per_atom": -0.3, "structure_is_from": "the Materials Project"}], "energy_above_that_mixture_meV_per_atom": 152}, "measured": ["Measured at 298 K: a = 6.379 Å, b = 8.365 Å, c = 9.071 Å, α = 84.18°, β = 78.61° and γ = 76.17° (Acta Crystallographica E, 2009; COD 2221259). The relaxed volume is 8.0% smaller. In the measured cell, the relaxed fractional coordinates put every atom but H within 0.11 Å of its measured place, and every H within 0.30 Å. A measured place of H is often rough, above all where it was found with X-rays, which hardly see H and put it too near the atom that it is bonded to.", "Measured: volume 9.58 Å³/atom (298 K, diffraction)."], "structure": {"cell": {"a": 6.163, "b": 8.013, "c": 8.93, "alpha": 84.14, "beta": 79.37, "gamma": 77.98}, "sites": [["C", "2i", 0.0013, 0.3821, 0.171], ["C", "2i", -0.0061, 0.1304, 0.7898], ["C", "2i", 0.0123, 0.1917, 0.6335], ["C", "2i", 0.0439, 0.7161, 0.6741], ["C", "2i", 0.1818, 0.7035, 0.3995], ["C", "2i", 0.2139, 0.8126, 0.1274], ["C", "2i", 0.2119, 0.617, 0.5523], ["C", "2i", 0.2167, 0.1463, 0.5143], ["C", "2i", 0.2435, 0.3018, 0.1062], ["C", "2i", 0.347, 0.2268, 0.2454], ["H", "2i", 0.0112, 0.4827, 0.812], ["H", "2i", 0.1034, 0.8322, 0.6874], ["H", "2i", 0.12, 0.6282, 0.9005], ["H", "2i", 0.131, 0.0467, 0.8364], ["H", "2i", 0.1861, 0.4849, 0.5588], ["H", "2i", 0.2763, 0.837, 0.0073], ["H", "2i", 0.2527, 0.1966, 0.0344], ["H", "2i", 0.2587, 0.0075, 0.5034], ["H", "2i", 0.3397, 0.3921, 0.0399], ["H", "2i", 0.3643, 0.1795, 0.5472], ["H", "2i", 0.3808, 0.6129, 0.5759], ["O", "2i", 0.4536, 0.8358, 0.7519], ["N", "2i", 0.181, 0.2356, 0.3684], ["S", "2i", 0.3874, 0.6832, 0.24]], "relaxed_in": "r²SCAN+rVV10", "before_relaxation": {"source": "a measured one from the Crystallography Open Database", "space_group": "P-1", "cell": {"a": 6.379, "b": 8.365, "c": 9.071, "alpha": 84.18, "beta": 78.61, "gamma": 76.17}, "sites": [["C", "2i", 0.002, 0.3778, 0.1748], ["C", "2i", 0.0036, 0.1326, 0.7826], ["C", "2i", 0.0198, 0.1923, 0.6286], ["C", "2i", 0.0387, 0.7177, 0.6732], ["C", "2i", 0.1721, 0.7084, 0.4013], ["C", "2i", 0.1992, 0.8129, 0.135], ["C", "2i", 0.2046, 0.6242, 0.5515], ["C", "2i", 0.2203, 0.1501, 0.5094], ["C", "2i", 0.2416, 0.3028, 0.1093], ["C", "2i", 0.3435, 0.2303, 0.2448], ["H", "2i", 0.0196, 0.5054, 0.812], ["H", "2i", 0.0841, 0.818, 0.688], ["H", "2i", 0.0952, 0.6373, 0.8899], ["H", "2i", 0.1193, 0.0638, 0.8221], ["H", "2i", 0.1866, 0.5118, 0.5551], ["H", "2i", 0.2385, 0.8395, 0.0328], ["H", "2i", 0.2515, 0.2179, 0.0412], ["H", "2i", 0.2587, 0.032, 0.498], ["H", "2i", 0.3137, 0.3867, 0.0551], ["H", "2i", 0.3423, 0.1807, 0.5397], ["H", "2i", 0.3519, 0.6205, 0.5671], ["O", "2i", 0.4612, 0.8262, 0.7538], ["N", "2i", 0.1819, 0.236, 0.3664], ["S", "2i", 0.3733, 0.689, 0.2426]]}}, "notes_on_the_results": {"notes": ["DFT reaches this structure both by itself and after a learned potential has taken the relaxation's first steps. No distortion of lower symmetry was looked for, except any that an order of spins or orbitals brings, so the crystal may be unstable against one.", "Its volume ends 8% smaller than in the measured structure from which it began. The calculation leaves out thermal and zero-point expansion.", "The strongest bonds, judged by their lengths, form separate C₁₀H₁₁ONS groups, and the shortest contact between those is H–H at 2.26 Å. Between atoms other than H it is C–O at 3.09 Å.", "No moments survive from a start with parallel spins.", "The band gap is indirect, from the zone-boundary point k = (0, 0, 0.5) to the zone-boundary point k = (0.5, 0, 0). The least direct gap lies at the zone-boundary point k = (0.5, 0, 0). Here k is in the reciprocal axes of the conventional cell."]}, "run_times": {"relaxation_and_ground_state": ["The learned potential PET-MAD, first guess at the structure, which DFT may not use (48 atoms): 41 s on 4 vCPUs (AMD EPYC).", "r²SCAN+rVV10 single point, 2 runs (48 atoms, 24 k-points, spin-polarised): 9 to 11 s each on 16 vCPUs (AMD EPYC).", "r²SCAN+rVV10 relaxation, 4 runs (48 atoms): from 11 s (24 k-points, 2 steps) to 35 s (24 k-points, 15 steps) on 16 vCPUs (AMD EPYC), summing to 89 s.", "r²SCAN+rVV10 single point with band energies, 3 runs (48 atoms, 24 k-points): from 9 s (bands at 15 k-points) to 23 s (bands at 117 k-points) on 16 vCPUs (AMD EPYC), summing to 45 s.", "Together these used 44 vCPU-minutes."]}}